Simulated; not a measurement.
{"formula": "LiHSeO3", "space_group": "P2_12_12_1", "property": "piezoelectric response", "method": {"name": "r²SCAN, from the Berry phases and stresses of strained cells, the Born charges and the vibrations at Γ, at 0 K", "program": "dft", "known_error": "In our tests of r²SCAN on three crystals like wurtzite, d₃₃ was 2 to 20% from the measured one, and a soft crystal's coefficients, or those whose electrons' and atoms' parts largely cancel, can be much further off."}, "notes": ["The H nuclei's zero-point motion is left out, and can change the response greatly where a hydrogen bond is short or a group of atoms turns easily.", "The coefficients are the independent ones of one domain, in Voigt's notation, with x along a and y in the plane of a and b. e is for a held strain, and d for a free crystal. Both change sign in the inverted crystal.", "The remaining notes are on the crystal's structure and ground state.", "The gap in r²SCAN is typically 20 to 30% too narrow, by our tests."], "caution": "Some of these results are doubtful; see the notes after them.", "values": {"largest_longitudinal_e_C_per_m2": 0.03, "largest_longitudinal_d_pC_per_N": 0.9, "largest_shear_d_pC_per_N": 6.1, "size_of_hydrostatic_d_pC_per_N": 0.0, "largest_longitudinal_g_mV_m_per_N": null, "largest_thickness_coupling_k2_percent": 0.1, "largest_shear_thickness_coupling_k2_percent": 0.6, "largest_clamped_film_e31f_C_per_m2": 0.09, "largest_harvesting_figure_GPa": 0.16, "e_C_per_m2": {"e14": 0.04, "e25": 0.09, "e36": -0.05}, "d_pC_per_N": null, "elastic_constants_GPa": {"C11": 28.7, "C12": 18.4, "C13": 11.1, "C22": 45.3, "C23": 12.8, "C33": 64.0, "C44": 12.6, "C55": 14.7, "C66": 10.7}}, "structure": {"cell": {"a": 5.058, "b": 5.223, "c": 11.191}, "sites": [["Li", "4a", 0.0067, 0.0666, 0.1671], ["H", "4a", 0.0174, 0.0626, 0.5803], ["Se", "4a", 0.1182, 0.4845, 0.6027], ["O", "4a", 0.1424, 0.4135, 0.1929], ["O", "4a", 0.1808, 0.1437, 0.6155], ["O", "4a", 0.2366, 0.5422, 0.4658]], "relaxed_in": "r²SCAN", "starting_structure": "a calculated one from the Materials Project"}, "ground_state": {"method": "r²SCAN", "program": "dft", "energy_above_hull_meV_per_atom": 0, "magnetic_order": "none"}, "notes_on_the_results": {"notes": ["Strain coefficients, for a free crystal, as calculated but too unsure to count: d₁₄ = 2.9, d₂₅ = 6.1 and d₃₆ = −4.6 pC/N.", "The longitudinal e is largest in size along (x, y, z) = (0.58, 0.58, 0.58), at +0.03 C/m². Of that, −0.06 comes from the electrons with the atoms held, and +0.09 from the atoms' shifts.", "A plate's most nearly longitudinal thickness vibration has a coupling k² of up to 0.1%, with the plate's normal along (x, y, z) = (0.65, 0.54, 0.54). Along it, the static permittivity with the cell held is 5.4, and the stiffness against stretching is 40 GPa. A shear thickness vibration's k² is up to 0.6%, with the normal along (x, y, z) = (0.71, 0.71, 0.00). Its motion is along (x, y, z) = (0.00, 0.00, 1.00), with an e of 0.06 C/m² in size and a stiffness at zero field of 13.7 GPa. The static permittivity along that normal is 5.4.", "In a film that its substrate holds in the plane, the transverse coefficient e₃₁,f, which is the charge on its faces for a stretch in the plane, is up to 0.09 C/m² in size, with the film's normal along (x, y, z) = (0.25, 0.92, 0.31). With that normal, e₃₁,f is −0.09 C/m² for a stretch along (x, y, z) = (−0.65, −0.08, 0.76), against +0.07 for one across that. Of the −0.09, +0.05 comes from the electrons with the atoms held, and −0.14 from the atoms' shifts, to which the vibration at 586 cm⁻¹ (80% O and 16% Se, by kinetic energy) gives −0.08. The harvesting figure e₃₁,f²/ε is up to 0.16 GPa, with the normal along (x, y, z) = (0.28, 0.90, 0.34), where the film's relative permittivity is 5.8.", "The strain coefficients d are too unsure to count one by one, since together they would change by more than a quarter with C₁₁, C₂₂, … C₆₆ each 1 GPa stiffer and the vibrations stiffer by their likely error. Most of that change comes from the vibrations, the lowest of which is at 54 cm⁻¹. So stiffened, a plate's largest voltage coefficient g would be 25.2 mV m/N. The largest longitudinal d is less sensitive, and is 0.9 pC/N in size, with the field along (x, y, z) = (0.58, 0.58, 0.58). The largest shear coefficient is less sensitive, and is 6.1 pC/N in size, with the field along b. The crystal isn't polar, so an equal pressure on all sides gives no polarisation.", "No total e here reaches 0.1 C/m², and two programs' values can differ by 0.02 C/m², so e and the figures that follow from it are rough.", "Those oversensitive figures came out as follows: a plate's largest g 17.4 mV m/N."]}, "run_times": {"this_property": ["r²SCAN DFPT Γ-point phonons, permittivity and Born charges with their ground state (24 atoms, 32 k-points, further k-points of its own for the field's response): 65 s on 16 vCPUs (Intel Xeon).", "r²SCAN single point with Berry-phase polarisation, 7 runs (24 atoms, 75 k-points): 23 to 31 s each on 4 vCPUs (AMD EPYC), summing to 3.1 min.", "Together these used 30 vCPU-minutes."]}}